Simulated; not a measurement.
{"formula": "K2(OH)Br", "space_group": "P2_1/m", "property": "point defect", "of": {"defect": "O vacancy"}, "method": {"name": "HSE06 supercell at one k-point, with the atoms held where r²SCAN left them after a search in PBEsol, and corrected for its size", "program": "VASP 6.6.1, with our DFT code for the band gap and the permittivities, and pydefect 0.10.1 for the correction", "known_error": "Seven anion vacancies' levels were 0.5 eV from measured ones on average."}, "notes": ["Charges from +2 to 0 were calculated, in a supercell of 50 atoms whose images lie 10.0 Å apart. There, at one mean-value k-point, away from Γ, VASP relaxed seven defect structures with PBEsol, and then, with r²SCAN, the best at each charge that the defect held. A relaxation stops, often at its first step in the second functional, once it is predicted to gain under 4 meV more in the first or 8 meV in the second, and that gain is counted. One that runs out of steps may have up to 50 meV left. The size correction (after Kumagai and Oba) uses a static permittivity of 5.4 to 6.2 by axis.", "The remaining notes are on the crystal's structure and ground state.", "The gap in r²SCAN is typically 20 to 30% too narrow, by our tests."], "caution": "Some of these results are doubtful; see the notes after them.", "values": {"host_band_gap_eV": 5.17, "stable_charges": [2, 0], "further_charges_may_be_stable": true, "transition_levels": [{"charges": "+2/0", "above_valence_band_eV": 1.8, "below_conduction_band_eV": 3.37}]}, "structure": {"cell": {"a": 6.71, "b": 4.248, "c": 8.47, "beta": 108.15}, "sites": [["K", "2e", 0.205, 0.25, 0.3818], ["K", "2e", 0.2098, 0.25, 0.966], ["O", "2e", 0.8135, 0.25, 0.8281], ["H", "2e", 0.6622, 0.25, 0.7887], ["Br", "2e", 0.6784, 0.25, 0.3]], "relaxed_in": "r²SCAN", "starting_structure": "a calculated one from the Materials Project"}, "ground_state": {"method": "r²SCAN", "program": "our DFT code", "energy_above_hull_meV_per_atom": 3, "magnetic_order": "none"}, "notes_on_the_results": {"notes": ["VASP then ran HSE06 on three of the defect's structures and on the perfect cell, with the atoms held. Those are the states that were stable in r²SCAN or might become so, and the hybrid hasn't tested any other charge. The valence-band top is the perfect cell's highest level, moved by r²SCAN's step from its k-point to the true top, and the gap of 5.2 eV is HSE06's by our DFT code.", "As the Fermi level rises through the gap, the defect's charge goes from +2 to 0. (+2/0) lies 1.80 eV above the valence-band top and 3.37 eV below the conduction-band bottom. It takes more than one electron at once (negative U), and there the charge +1 lies 0.65 eV higher. No negative state was found to be stable in the gap.", "Counting from the valence-band top, the study from r²SCAN's energies, in the same gap, has (+2/0) at 1.64 eV.", "At a charge of +2, one H atom nearby moves 1.9 Å away from the site, and then has 2 Br at 1.70 to 1.73 Å. At a charge of 0, one H atom nearby moves 1.2 Å, into the empty site, and then has 5 K at 2.61 to 2.82 Å.", "No run was made at a negative charge, since the search stops where PBEsol shows no level of the defect's own for more electrons, so such a state isn't ruled out.", "At a charge of 0 it has in effect become H on O's site beside a vacancy of H. No barrier to that change was calculated, so a plain vacancy may persist, with other levels. Only the nearest neighbours are listed, so longer bonds may be left out.", "HSE06 often makes so wide a gap too narrow, by a few tenths of an eV or, in the widest, by over 2 eV, so levels may lie further from one edge or both than is given, and one just inside the true gap may be missed."]}, "run_times": {"this_property": ["Our DFT code, r²SCAN single point (10 atoms, 36 k-points): 10 s on 4 vCPUs (Intel Xeon).", "Our DFT code, HSE06 single point with band energies (10 atoms, 30 k-points, bands at 3 k-points): 43 s on 16 vCPUs (Intel Xeon).", "Our DFT code, r²SCAN single point with band energies (10 atoms, 96 k-points, bands at 4 k-points): 13 s on 4 vCPUs (Intel Xeon).", "Our DFT code, r²SCAN DFPT Γ-point phonons, permittivity and Born charges with their ground state (10 atoms, 36 k-points, further k-points of its own for the field's response): 19 s on 16 vCPUs (AMD EPYC).", "pydefect, finite-size charge corrections, 9 runs: 2 to 3 s each on 4 vCPUs, summing to 20 s.", "Its runs, timed or not, include those on the perfect crystal, and the semilocal search for the defect's structures."]}}